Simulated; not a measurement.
{"formula": "Sb2Te3", "space_group": "R-3m", "property": "a dopant's or impurity's charge states, levels and formation energy", "of": {"defect": "Zr on Sb's site"}, "series": ["Guests on Sb's site in Sb2Te3 (R-3m)", "Zr on Sb's site in different crystals"], "results": {"r²SCAN+rVV10": {"method": {"name": "r²SCAN+rVV10 supercell at one k-point, searched from several starting structures in PBEsol, corrected for its size, and set against HSE06's band edges, with the energies of the states that are stable or nearly so from a larger supercell of 95 atoms at four k-points", "program": "VASP 6.6.1 for the supercells and the alignment of the band edges, and our DFT code for the host's permittivities, gap in HSE06 and competing phases, with our own scripts for the search, the relaxations and the size correction", "known_error": "As it's run here, against 33 measured levels of 4d and 5d metals on a site (21 in Si or Ge), this method was 0.18 eV off on average, or 14% of the gap (35% at worst), and mostly too high, where guessing mid-gap is 26% off. Any that it didn't find in the gap (5) count as at its edge. That passed our mark. As it's run here, 16 levels of single donors were 0.12 eV from measured ones on average, or 39% of their mean depth. It gave no value for 4 more, which may be the harder ones. For impurities of all sorts it missed our pass mark in Ge, since it lacked over a fifth of the levels and it often mistook the change from one guest to another: 29 levels were 24% of the gap off on average, and mostly too high. The tests of the method as it's run here weren't blind: the calculation, and our rules for which values count, were refined after results on those cases had been seen, though nothing was fitted to them. With earlier builds and no larger supercell, a blind test missed our pass mark on 20 donors, whose depths were 0.15 eV from measured ones on average (75% of the mean depth). Formation energies were checked only for 8 interstitial 3d metals in Si, and were 0.43 eV (16%) from measured ones on average, and mostly too low.", "formation_energies": "They are VASP's, all lowered by 0.03 eV, which is our DFT code's difference from it on single points at a charge of +1, each with its own elements. That is because VASP's PAW files here are lighter."}, "values": {"host_band_gap_in_HSE06_eV": 0.43, "stable_charges": [1, 0], "further_charges_may_be_stable": true, "transition_levels": [{"charges": "+1/0", "rests_on": "a hydrogen-like model with r²SCAN's band mass", "above_valence_band_eV": 0.43, "below_conduction_band_eV": 0.0, "kind": "shallow donor"}], "formation_energy_with_fermi_level_at_valence_band_top_eV": {"+1": 0.29, "0": 0.72}, "formation_energy_with_fermi_level_in_mid_gap_eV": 0.51, "growth_for_these_energies": {"favours_the_defect": "most", "chemical_potentials_from_elements_at_0_K_eV": {"Zr": -2.74, "Sb": 0.0}, "in_equilibrium_with": ["elemental Sb", "solid ZrTe₂ from the Materials Project"]}}, "bader_charges": {"method": "Bader's partition of r²SCAN+rVV10's density in our DFT code, on VASP's structures and spins, in units of e. They are usually much smaller than formal charges.", "by_the_cell's_charge": {"+1": {"guest": 1.76, "atom_that_it_replaces": 0.59, "nearest_neighbours": [{"element": "Te", "count": 6, "mean_charge": -0.59, "in_the_perfect_crystal": -0.42}]}}}, "second_code": {"method": "Our DFT code repeated the stable states in r²SCAN+rVV10 as single points on VASP's structures and spins, with its own PAW files and its own energies of the elements. It then searched each for a lower electronic state, with the spin free and the atoms held. The structures, the band edges, any change in a larger supercell and any hydrogen-like estimate are taken from the first calculation, so those aren't checked.", "formation_energy_from_the_elements_in_mid_gap": {"VASP_eV": -2.21, "dft_eV": -2.23, "difference_as_percent": -1.3}, "search_by_charge": {"+1": "It found no state more than 0.05 eV lower."}}}, "HSE06": {"method": {"name": "HSE06 supercell at one k-point, with the atoms relaxed from where r²SCAN+rVV10 left them after a search in PBEsol, and corrected for its size, with r²SCAN+rVV10's changes of energy in a larger supercell of 95 atoms at four k-points", "program": "Our DFT code, after the semilocal runs in VASP 6.6.1, with our own scripts for the search, the relaxations and the size correction", "known_error": "As it's run here, against 33 measured levels of 4d and 5d metals on a site (21 in Si or Ge), this method was 0.12 eV off on average, or 10% of the gap (32% at worst), and mostly too high, where guessing mid-gap is 26% off. Any that it didn't find in the gap (6) count as at its edge. That passed our mark. As it's run here, 19 levels of single donors were 0.10 eV from measured ones on average, or 32% of their mean depth. It gave no value for 1 more, which may be the harder ones. For impurities of all sorts it missed our pass mark in Ge, since it lacked over a fifth of the levels and it often mistook the change from one guest to another: 30 levels were 24% of the gap off on average, and mostly too high. The tests of the method as it's run here weren't blind: the calculation, and our rules for which values count, were refined after results on those cases had been seen, though nothing was fitted to them. With an earlier build of VASP, no larger supercell and the atoms held, a blind test missed our pass mark on 20 donors, whose depths were 0.13 eV from measured ones on average (59% of the mean depth)."}, "values": {"host_band_gap_eV": 0.47, "stable_charges": [1, 0], "further_charges_may_be_stable": true, "transition_levels": [{"charges": "+1/0", "rests_on": "a hydrogen-like model with r²SCAN's band mass", "above_valence_band_eV": 0.47, "below_conduction_band_eV": 0.0, "kind": "shallow donor"}]}}, "DD-RSH-CAM": {"method": {"name": "DD-RSH-CAM supercell at one k-point, with the atoms relaxed from where r²SCAN+rVV10 left them after a search in PBEsol, and corrected for its size, with r²SCAN+rVV10's changes of energy in a larger supercell of 95 atoms at four k-points", "program": "Our DFT code, after the semilocal runs in VASP 6.6.1, with our own scripts for the search, the relaxations and the size correction", "known_error": "As it's run here, against 31 measured levels of 4d and 5d metals on a site (21 in Si or Ge), this method was 0.17 eV off on average, or 13% of the gap (32% at worst), and mostly too high, where guessing mid-gap is 25% off. Any that it didn't find in the gap (6) count as at its edge. That passed our mark. It gave no value for 2 more. As it's run here, 20 levels of single donors were 0.15 eV from measured ones on average, or 50% of their mean depth, and mostly too deep. For impurities of all sorts it missed our pass mark in Ge, since it lacked over a fifth of the levels and it often mistook the change from one guest to another: 30 levels were 23% of the gap off on average, and mostly too high. The tests of the method as it's run here weren't blind: the calculation, and our rules for which values count, were refined after results on those cases had been seen, though nothing was fitted to them. With an earlier build of VASP, no larger supercell and the atoms held, a blind test missed our pass mark on 17 donors, whose depths were 0.19 eV from measured ones on average (79% of the mean depth)."}, "values": {"host_band_gap_eV": 0.28, "stable_charges": [1, 0], "further_charges_may_be_stable": true, "transition_levels": [{"charges": "+1/0", "rests_on": "a hydrogen-like model with r²SCAN's band mass", "above_valence_band_eV": 0.28, "below_conduction_band_eV": 0.0, "kind": "shallow donor"}]}}}, "agreement": "The functionals r²SCAN+rVV10, HSE06 and DD-RSH-CAM agree that this defect can turn positive (a donor level), and that it is stable at a charge of +1 and 0. A level counts here however deep it is, and needn't dope the crystal. Further charges may be stable in each. The one level that can be compared is (+1/0): r²SCAN+rVV10, HSE06 and DD-RSH-CAM make it shallow by the same hydrogen-like model, and differ by under 1% of the gap. These results aren't independent: the hybrids start from r²SCAN+rVV10's structures and spins, or from each other's, and try no other charge, and r²SCAN+rVV10 takes HSE06's band edges.", "formation_energy_from_the_elements_in_mid_gap": {"about": "The guest comes from its element at 0 K, and any atom that it replaces returns to its own, so no compound limits their chemical potentials. The Fermi level is in the middle of HSE06's gap, and each method has its own lowest charge there. The elements have r²SCAN's structures and magnetic orders in each method, but for weak moments and moves worth under 0.05 eV, and any change that r²SCAN found in a larger supercell is added in each. Unless it's noted otherwise, the r²SCAN and rev-vdW-DF2 values are VASP's, shifted by our DFT code's difference from it on single points in r²SCAN. The HSE06 value comes from the same code and supercells as its levels, with no dispersion forces. The rev-vdW-DF2 value comes from single points in VASP on r²SCAN's structures and spins, at each charge within 0.5 eV of the lowest in r²SCAN. HSE06's and rev-vdW-DF2's formation energies haven't been checked against measurements. HSE06's value rests on elemental Zr, and a hybrid is poorly suited to a metal with partly filled d bands.", "r²SCAN+rVV10": {"program": "VASP, shifted towards our DFT code", "charge": 1, "energy_eV": -2.23}, "HSE06": {"program": "our DFT code", "charge": 1, "energy_eV": -2.34, "by_charge_with_fermi_level_at_valence_band_top_eV": {"+1": -2.57}}, "rev-vdW-DF2": {"program": "VASP, shifted towards our DFT code", "charge": 1, "energy_eV": -1.76}, "agreement": {"on_the_sign": "they agree", "spread_eV": 0.58, "spread_as_percent_of_the_mean_size": 27}}, "explaining_quantities": {"about": "These are for the first supercell, and the charges that came out stable, except those whose energy is only an estimate. Each functional relaxes from the last one's structure, and stops once it's predicted to gain under 8 meV more (16 in r²SCAN, after its first step), so distances may be a few hundredths of an Å off its own minimum, or still the last one's. One k-point can split bonds that should be equal, by as much as 6% for a soft centre in a narrow gap, and so a splitting of that size doesn't show a real distortion. A guest's move off its site may be false too. Orbitals are Kohn–Sham ones at the supercell's one k-point, which misses the band edges, and count from that functional's own valence-band top with no correction for the cell's charge, so they aren't transition levels. The nearest atoms needn't all be bonded.", "host_band_edges_on_r²SCAN+rVV10's_structure_with_the_mean_potentials_aligned": {"r²SCAN+rVV10": {"valence_band_top_eV": 0.0, "conduction_band_bottom_eV": 0.26}, "HSE06": {"valence_band_top_eV": -0.16, "conduction_band_bottom_eV": 0.27}}, "host_static_permittivity_in_r²SCAN_principal_values": [32.1, 232.4, 232.4], "r²SCAN+rVV10": {"moments_and_shares": "within VASP's atomic spheres", "nearest_atoms_of_the_replaced_atom_Å": {"Te": [2.98, 3.01, 3.02, 3.16, 3.17, 3.17]}, "by_charge": {"+1": {"nearest_atoms_Å": {"Te": [2.94, 2.94, 2.95, 2.95, 2.96, 2.96]}, "guest_off_its_site_Å": 0.17, "largest_move_of_a_host_atom_Å": 0.18, "the_cell's_moment_μB": 0, "highest_filled_orbital": {"eV": -0.38, "percent_on_the_guest": 6}, "lowest_empty_orbital": {"eV": 0.4, "percent_on_the_guest": 8}}}}, "HSE06": {"moments_and_shares": "Hirshfeld's and Voronoi's, in our DFT code", "nearest_atoms_of_the_replaced_atom_Å": {"Te": [2.97, 3.0, 3.0, 3.15, 3.16, 3.16]}, "by_charge": {"+1": {"nearest_atoms_Å": {"Te": [2.9, 2.92, 2.93, 2.93, 2.93, 2.94]}, "guest_off_its_site_Å": 0.2, "largest_move_of_a_host_atom_Å": 0.19, "the_cell's_moment_μB": 0, "highest_filled_orbital": {"eV": -0.36, "percent_on_the_guest": 3}, "lowest_empty_orbital": {"eV": 0.67, "percent_on_the_guest": 4}}}}, "DD-RSH-CAM": {"moments_and_shares": "Hirshfeld's and Voronoi's, in our DFT code", "nearest_atoms_of_the_replaced_atom_Å": {"Te": [2.97, 3.0, 3.01, 3.16, 3.17, 3.17]}, "by_charge": {"+1": {"nearest_atoms_Å": {"Te": [2.91, 2.92, 2.93, 2.93, 2.93, 2.94]}, "guest_off_its_site_Å": 0.2, "largest_move_of_a_host_atom_Å": 0.2, "the_cell's_moment_μB": 0, "highest_filled_orbital": {"eV": -0.38, "percent_on_the_guest": 4}, "lowest_empty_orbital": {"eV": 0.49, "percent_on_the_guest": 4}}}}}, "structure": {"host": {"relaxed_in": "r²SCAN+rVV10", "relaxed_by": "our DFT code", "cell": {"a": 4.286, "c": 30.922}, "sites": [["Sb", "6c", 0, 0, 0.3973], ["Te", "3a", 0, 0, 0], ["Te", "6c", 0, 0, 0.2145]], "starting_structure": "a measured one from the Crystallography Open Database"}, "defect_in_r²SCAN+rVV10": {"supercell_vectors_Å": [[10.716, -3.712, 0.0], [-4.286, 2.475, -10.307], [0.0, 14.849, 0.0]], "the_16_nearest_atoms_from_the_guest_by_charge_Å": {"+1": [["Te", 2.06, 1.21, -1.72], ["Te", 2.03, -1.18, 1.77], ["Te", -2.06, -1.18, 1.75], ["Te", -0.03, 2.37, 1.76], ["Te", 0.02, -2.38, -1.76], ["Te", -2.07, 1.2, -1.74], ["Sb", 4.27, 0.0, 0.22], ["Sb", -2.11, -3.72, 0.16], ["Sb", -4.29, 0.02, 0.15], ["Sb", 2.14, 3.72, 0.21], ["Sb", 2.15, -3.74, 0.16], ["Sb", -2.17, 3.74, 0.2], ["Sb", 0.0, 2.5, -3.83], ["Sb", -2.15, -1.23, -3.85], ["Sb", 2.15, -1.22, -3.87], ["Te", -4.28, -2.44, -1.82]]}}}, "notes": {"on all the methods": ["Charges from +1 to −1 were calculated, in a supercell of 50 atoms whose images lie 11.3 Å apart. There, at one mean-value k-point, away from Γ, VASP relaxed 17 defect structures with PBEsol, and then, with r²SCAN+rVV10, the best at each charge that the defect held. A relaxation stops, often at its first step in the second functional, once it is predicted to gain under 4 meV more in the first or 8 meV in the second (16 after its first step), and that gain is counted. One that runs out of steps may have up to 50 meV left. The size correction (after Kumagai and Oba) uses a static permittivity of 32 to over 200 by axis. Across a direct gap of only 0.29 eV that permittivity may be too large, and so the correction too small. It may also be unconverged. Of the structures in PBEsol, 4 began from random distortions, at a charge of +1. Where PBEsol left other forms near the best there, the lowest few were relaxed in r²SCAN+rVV10 too. That stage found no clearly lower state that is counted.", "Only the nearest neighbours are listed, so longer bonds may be left out.", "Every value leaves out spin–orbit coupling, which in r²SCAN+rVV10 narrows the host's gap by 0.16 eV (59%).", "The host was relaxed with its symmetry kept. On a coarser k-mesh that both codes took, VASP's gap with the supercell's PAW files differs from our DFT code's in HSE06 by −0.080 eV (−18.4%), and in DD-RSH-CAM by −0.078 eV (−27.9%). The conduction-band bottom is set by our DFT code's gap, so depths below it from VASP's cells would change by as much against VASP's own.", "DD-RSH-CAM's share of exact exchange comes from the electronic permittivity in r²SCAN, and wasn't made self-consistent. Fitted to the screening in the random-phase approximation on r²SCAN's bands, its inverse range is 1.18 Å⁻¹.", "Spin–orbit coupling closes the host's gap in r²SCAN, or nearly does, and may invert its bands, so that gap's change may understate how far the edges move.", "The search can still miss a lower structure. In 91 settled defects of a random sample, twelve further random starting structures at each charge that they held lowered the least energy at some Fermi level by over 0.1 eV in 11, in r²SCAN's first supercell. The median of those falls was 0.4 eV (17% of the gap), and the largest 1.9 eV. Counting unstable charges too, 27 of 424 states fell by over 0.1 eV. This record's values include no such further random structures.", "To scale any error here, 0.1 eV is 23% of this crystal's gap in HSE06. The tests and other runs of ours that the methods' notes cite mostly used earlier builds of the programs."], "on r²SCAN+rVV10": ["Aligned by the mean electrostatic potential, HSE06's valence-band top lies 0.16 eV below r²SCAN+rVV10's, and its conduction-band bottom 0.02 eV above r²SCAN+rVV10's, whose gap is 0.26 eV with the supercell's settings. Unless it is said below, a deep level stays put while those edges move, so its depth changes by that edge's shift.", "With r²SCAN+rVV10, VASP also relaxed the states that are stable or nearly so in a larger supercell, of 95 atoms whose images lie 14.9 Å apart, and corrected them likewise. That changed their energies by +0.06 eV at +1. In that cell they and the perfect crystal were last relaxed with four k-points in place of one, which by itself changed their energies by up to 0.21 eV. The results include those changes, while the structures are the first cell's. Any other charge takes the change of the nearest one that was repeated. Counting from the valence-band top, the first cell alone gave (+1/0) shallow, under 0.01 eV from the conduction-band bottom by a hydrogen-like model.", "The level (+1/0) is shallow: no deeper state of its electron was found by a search that began in PBEsol, and a hydrogen-like model with a calculated band mass of 0.28 free-electron masses binds it by under 0.01 eV.", "At a charge of +1, it has 6 Te at 2.95 Å, where Sb had 6 Te at 3.00 to 3.17 Å.", "Where Zr has a partly filled d or f shell, its levels are less sure, since r²SCAN misplaces such a shell. At a charge of −1 the extra electrons spread widely from each of the search's usual starting structures that settled in PBEsol, whose conduction band lies too low. So four distorted starting structures were relaxed again at a k-point where that band lies 0.31 eV higher. None gave a settled structure with those electrons localised in the gap. A DX centre isn't ruled out.", "The chemical potentials rest on energies at 0 K in r²SCAN+rVV10, by our DFT code, of the elements, the host and any competing phases, each relaxed within its symmetry and searched for lower magnetic states in small cells. Those phases were picked from lists of known and predicted crystals by earlier calculations and learned potentials' estimates, so one may have been missed. Unmeasured cells that seem to be only the host with a little of the guest weren't counted."], "on HSE06": ["Our DFT code then relaxed the perfect cell and two of the defect's structures in HSE06, on the same lattice but without dispersion forces. The perfect cell's atoms moved by up to 0.03 Å, which gained 0.04 eV, and the defect's structures were given the same moves beforehand. The valence-band top and the gap of 0.47 eV are HSE06's by our DFT code for the crystal's own cell, whose atoms were relaxed likewise, but on a k-mesh and with its symmetry kept. That widened the gap by 0.04 eV.", "At each structure's end our DFT code searched for a lower electronic state, with the net spin free. The atoms were held in that search, so it can miss a state that is lower only once they have moved. For the states that count it found none more than 0.03 eV lower.", "With r²SCAN+rVV10, VASP also relaxed the states that are stable or nearly so in a larger supercell, of 95 atoms whose images lie 14.9 Å apart, and corrected them likewise. That changed their energies by +0.06 eV at +1. In that cell they and the perfect crystal were last relaxed with four k-points in place of one, which by itself changed their energies by up to 0.21 eV. HSE06 wasn't run in that cell, and its energies at those charges are given the same changes. Any other charge takes the change of the nearest one that was repeated.", "As the Fermi level rises through the gap, the defect's charge goes from +1 to 0. (+1/0) is shallow: no deeper state of its electron was found, and a hydrogen-like model with a calculated band mass of 0.28 free-electron masses binds it by under 0.01 eV. No negative state was found to be stable in the gap.", "Counting from the valence-band top, the study from r²SCAN+rVV10's energies, in HSE06's gap of 0.43 eV on r²SCAN's structure, has (+1/0) shallow, under 0.01 eV from the conduction-band bottom by a hydrogen-like model.", "At a charge of +1, it has 6 Te at 2.90 to 2.94 Å, where Sb had 6 Te at 2.99 to 3.16 Å.", "In HSE06 some of the charge is in a band at a charge of 0, so that state is left out.", "The defect's own relaxation in HSE06 gained 0.02 eV at +1.", "Where Zr has a partly filled d or f shell, its levels are less sure, since its starting structures and spins come from semilocal functionals, and a hybrid too can misplace such a shell. At a charge of −1 the extra electrons spread widely from each of the search's usual starting structures that settled in PBEsol, whose conduction band lies too low. So four distorted starting structures were relaxed again at a k-point where that band lies 0.31 eV higher. None gave a settled structure with those electrons localised in the gap. A DX centre isn't ruled out.", "These further numbers aren't settled. A state at a charge of 0 isn't counted, since some of the charge is in a band. If it is counted, then by HSE06's own states, at +1 and 0, (+1/0) lies 0.09 eV inside the conduction band. The energy of so spread an electron depends on the cell. At its one k-point, the perfect crystal's lowest empty level lies 0.14 eV above the conduction-band bottom, and the electron gains up to 0.08 eV by exchange with itself.", "A shallow level's depth isn't the hybrid's own, since the model takes the mass and permittivity that the study in r²SCAN used."], "on DD-RSH-CAM": ["Our DFT code then relaxed the perfect cell and two of the defect's structures in DD-RSH-CAM, on the same lattice but without dispersion forces. The perfect cell's atoms moved by up to 0.01 Å, which gained 0.00 eV, and the defect's structures were given the same moves beforehand. The valence-band top and the gap of 0.28 eV are DD-RSH-CAM's by our DFT code for the crystal's own cell, whose atoms were relaxed likewise, but on a k-mesh and with its symmetry kept. That hardly changed the gap. DD-RSH-CAM's share of exact exchange falls from 100% at short range to 3% at long range, which is the inverse of the crystal's electronic permittivity, and is half way between at 0.4 Å.", "At each structure's end our DFT code searched for a lower electronic state, with the net spin free. The atoms were held in that search, so it can miss a state that is lower only once they have moved. For the states that count it found none more than 0.03 eV lower.", "With r²SCAN+rVV10, VASP also relaxed the states that are stable or nearly so in a larger supercell, of 95 atoms whose images lie 14.9 Å apart, and corrected them likewise. That changed their energies by +0.06 eV at +1. In that cell they and the perfect crystal were last relaxed with four k-points in place of one, which by itself changed their energies by up to 0.21 eV. DD-RSH-CAM wasn't run in that cell, and its energies at those charges are given the same changes. Any other charge takes the change of the nearest one that was repeated.", "As the Fermi level rises through the gap, the defect's charge goes from +1 to 0. (+1/0) is shallow: no deeper state of its electron was found, and a hydrogen-like model with a calculated band mass of 0.28 free-electron masses binds it by under 0.01 eV. No negative state was found to be stable in the gap.", "Counting from the valence-band top, the study from r²SCAN+rVV10's energies, in HSE06's gap of 0.4 eV, has (+1/0) shallow, under 0.01 eV from the conduction-band bottom by a hydrogen-like model.", "At a charge of +1, it has 6 Te at 2.93 Å, where Sb had 6 Te at 2.99 to 3.17 Å.", "In DD-RSH-CAM some of the charge is in a band at a charge of 0, so that state is left out.", "The defect's own relaxation in DD-RSH-CAM gained 0.02 eV at +1.", "Where Zr has a partly filled d or f shell, its levels are less sure, since its starting structures and spins come from semilocal functionals, and a hybrid too can misplace such a shell. At a charge of −1 the extra electrons spread widely from each of the search's usual starting structures that settled in PBEsol, whose conduction band lies too low. So four distorted starting structures were relaxed again at a k-point where that band lies 0.31 eV higher. None gave a settled structure with those electrons localised in the gap. A DX centre isn't ruled out.", "These further numbers aren't settled. A state at a charge of 0 isn't counted, since some of the charge is in a band. If it is counted, then by DD-RSH-CAM's own states, at +1 and 0, (+1/0) lies 0.13 eV inside the conduction band. The energy of so spread an electron depends on the cell. At its one k-point, the perfect crystal's lowest empty level lies 0.15 eV above the conduction-band bottom, and the electron gains up to 0.05 eV by exchange with itself.", "A shallow level's depth isn't the hybrid's own, since the model takes the mass and permittivity that the study in r²SCAN used."]}, "run_times": ["HSE06 single point, with a search for lower states, in our DFT code (50 atoms): 193 s on 8 vCPUs (AMD EPYC).", "HSE06 relaxation, with a search for lower states, in our DFT code, 3 runs (50 atoms): 161 to 801 s each on 8 vCPUs (AMD EPYC, Intel Xeon).", "HSE06 band edges of the host in our DFT code (5 atoms): 8 s on 16 vCPUs (AMD EPYC).", "HSE06 relaxation of the host's own cell in our DFT code (5 atoms): 22 s on 8 vCPUs (Intel Xeon).", "HSE06 band edges of the host in our DFT code (5 atoms): 18 s on 8 vCPUs (Intel Xeon).", "DD-RSH-CAM single point, with a search for lower states, in our DFT code (50 atoms): 222 s on 8 vCPUs (AMD EPYC).", "DD-RSH-CAM relaxation, with a search for lower states, in our DFT code, 3 runs (50 atoms): 157 to 1,702 s each on 8 vCPUs (AMD EPYC, Intel Xeon).", "DD-RSH-CAM band edges of the host in our DFT code (5 atoms): 7 s on 16 vCPUs (AMD EPYC).", "DD-RSH-CAM relaxation of the host's own cell in our DFT code (5 atoms): 43 s on 8 vCPUs (Intel Xeon).", "DD-RSH-CAM band edges of the host in our DFT code (5 atoms): 16 s on 8 vCPUs (AMD EPYC).", "HSE06 single point of a reference in our DFT code, 2 runs (2 atoms): 18 s each on 8 vCPUs (AMD EPYC).", "r²SCAN+rVV10 single point, with a search for lower states, in our DFT code, 2 runs (50 atoms): 55 to 99 s each on 8 vCPUs (Intel Xeon).", "r²SCAN+rVV10 single point of a reference in our DFT code, 2 runs (2 atoms): 5 to 7 s each on 8 vCPUs (AMD EPYC)."]}